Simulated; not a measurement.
{"formula": "RbTlInCl3", "space_group": "C2/m", "property": "refractive index and optical absorption", "method": {"name": "r²SCAN+rVV10 by independent particles, moved to HSE06's gap, without excitons, local fields, phonons or spin–orbit coupling", "program": "dft", "known_error": "In our tests on 54 crystals with direct gaps over 1.2 eV, it missed the refractive index measured below the gap by 3% on average, while Abbe numbers were about a quarter too high, and absorption near the edge was often only half the measured."}, "notes": ["If p, d or f levels of Tl form a band edge, spin–orbit coupling mixes them, which can brighten a weak or forbidden transition, though not one that parity forbids, and can shrink the spread between polarisations.", "The onsets share the error of HSE06's gap. In our tests on 150 semiconductors to which it gave 1 to 4 eV, HSE06 missed the measured gap by 0.3 eV on average, and was up to about 1 eV too narrow in ionic ones.", "In our tests on five halides of Tl or Pb, HSE06's gap with the coupling was 0.4 to 1.0 eV narrower than the measured one.", "Coordinates of k are in the reciprocal axes of the conventional cell.", "The remaining notes are on the crystal's structure and ground state.", "Without spin–orbit coupling, the gap in r²SCAN+rVV10 of a halide of Tl or Pb is typically about 10% too narrow."], "caution": "Some of these results are doubtful; see the notes after them.", "values": {"refractive_index_at_long_wavelengths": 2.1, "electronic_permittivity": 4.39, "refractive_index_at_589_nm": 2.3, "refractive_index_at_589_nm_by_polarisation": {"along b": 2.22, "perpendicular to the ab plane": 2.3, "along a": 2.39}, "birefringence_at_long_wavelengths": 0.091, "birefringence_at_589_nm": 0.17, "abbe_number": null, "onset_of_direct_absorption_at_1_per_μm_eV": 2.32, "onset_above_band_gap_eV": 0.31, "onset_of_direct_absorption_at_10_per_μm_eV": 2.79, "direct_absorption_at_589_nm_per_μm": 0, "efficiency_of_an_ideal_solar_cell_0.5_μm_thick_by_direct_absorption_percent": 13.1}, "structure": {"cell": {"a": 18.749, "b": 4.312, "c": 10.05, "beta": 110.63}, "sites": [["Rb", "4i", 0.1584, 0, 0.074], ["Tl", "4i", 0.1505, 0, 0.5451], ["In", "4i", 0.4938, 0, 0.6649], ["Cl", "4i", 0.0076, 0, 0.1695], ["Cl", "4i", 0.3142, 0, 0.6639], ["Cl", "4i", 0.3465, 0, 0.1932]], "relaxed_in": "r²SCAN+rVV10", "starting_structure": "a calculated one from the Alexandria database"}, "ground_state": {"method": "r²SCAN+rVV10", "program": "dft", "energy_above_hull_meV_per_atom": 78, "magnetic_order": "none"}, "notes_on_the_results": {"notes": ["Every transition is moved up by 0.36 eV, which makes the least direct gap 2.32 eV, as in HSE06. The band gap in HSE06 is 2.01 eV, and without phonons nothing is absorbed between the two.", "The transition across r²SCAN+rVV10's least direct gap, at a point near k = (0, 0.4, 0), is weak: its Kane energy 2|p|²/m is 0.30 eV, as a mean over polarisations. The first transition at that point whose mean Kane energy is 1 eV or more lies 1.64 eV higher.", "Some polarisation reaches 1 per μm at 2.32 eV, and at 2.52 eV all of them do, a spread of 0.20 eV. The first polarisation lies along a and the last along b, 90° apart.", "Up to 9 eV, the mean ε₂, smoothed by 0.1 eV, has 5 peaks, of which the lowest in energy and the most prominent are 2.8 at 3.5 eV, 4.1 at 4.1 eV, 5.3 at 4.5 eV and 4.6 at 6.1 eV.", "The mean index rises by 0.3152 from 656 to 486 nm, for an Abbe number of 4.1, which doesn't count, since the crystal absorbs at or near those wavelengths.", "Sunlight (AM1.5G) offers 14.3 mA/cm² above the band gap of 2.01 eV, of which a film 500 nm thick on a mirror, with no reflection at its front, absorbs 8.4 by direct transitions. With only the radiative loss of a perfect absorber with that gap, a film's efficiency would be 13.1%. With so indirect a gap a real film also absorbs with a phonon's help, as silicon does, and could be far more efficient.", "Spin–orbit coupling, which is left out, narrows the least direct gap by 0.08 eV, and may move the onsets by as much."]}, "run_times": {"this_property": ["HSE06 single point with band energies (12 atoms, 36 k-points, bands at 8 k-points): 26 s on 16 vCPUs (Intel Xeon).", "r²SCAN+rVV10 single point with independent-particle optics (12 atoms, 60 k-points, 123 bands, k·p interpolation between the k-points): 72 s on 4 vCPUs (Intel Xeon).", "r²SCAN+rVV10 single point with independent-particle optics (12 atoms, 60 k-points, 1 k-point for the optics, 24 empty bands): 45 s on 4 vCPUs (Intel Xeon).", "Together these used 15 vCPU-minutes."]}}